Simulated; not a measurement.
{"formula": "YbAs2O6", "space_group": "P-31m", "property": "magnetic ground state among collinear orders", "method": {"name": "r²SCAN", "program": "dft", "known_error": "On compounds of Ce, Yb and the actinides in our tests, it told rightly whether a magnet has a net moment or is an antiferromagnet in 29 of 41, and gave moments to 30 of 43 that have no magnetic order. Its competing phases and elements may have used any of our builds. Put on one zero, their energies agreed within 0.13 meV per atom in nine of ten, but about one magnetic run in fifty ended in another state."}, "notes": ["The moments are spins alone, and a site's is that within a sphere whose radius is about 0.4 of its atom's shortest bond.", "The values with spin–orbit coupling rest on a further run, with no atom moved and the spins started along c. All the others leave it out.", "r²SCAN binds trivalent Yb too weakly, by about 0.6 eV for each Yb atom beyond its usual error, and divalent YbCl₂ by 0.4, in our tests against measurement.", "r²SCAN can give a metal moments that are too large, or that the real one lacks, and can choose the wrong order."], "caution": "Some of these results are doubtful; see the notes after them.", "values": {"magnetic_order": "antiferromagnetic", "kind_of_order_is_decided_in_this_method": false, "net_moment_μB_per_formula_unit": 0.0, "site_moments_μB": {"Yb": [0.17, -0.17]}, "with_spin_orbit": {"sizes_of_spin_moments_μB": {"Yb": 0.08}}, "without_it_on_the_same_k_points": {"sizes_of_spin_moments_μB": {"Yb": 0.18}}, "list_of_orders": [{"order": "the ground state's order (spins opposed in 2/3 of the Yb–Yb pairs at 4.90 Å and none at 5.04 Å)", "energy_meV_per_magnetic_atom": -0.1}, {"order": "parallel spins", "energy_meV_per_magnetic_atom": 0}, {"order": "spins opposed in none of the Yb–Yb pairs at 4.90 Å and all at 5.04 Å", "energy_meV_per_magnetic_atom": 0.1}, {"order": "spins opposed in 2/3 of the Yb–Yb pairs at 4.90 Å and all at 5.04 Å", "energy_meV_per_magnetic_atom": 0.7}]}, "structure": {"cell": {"a": 4.898, "c": 5.038}, "sites": [["Yb", "1a", 0, 0, 0], ["As", "2d", "1/3", "2/3", 0.5], ["O", "6k", 0.3757, 0, 0.2944]], "relaxed_in": "r²SCAN", "starting_structure": "a calculated one from the Alexandria database"}, "ground_state": {"method": "r²SCAN", "program": "dft", "energy_above_hull_meV_per_atom": 107}, "notes_on_the_results": {"notes": ["By their coarse meshes of k-points, the list's energies can be several meV off.", "The magnetic order is undecided, since the lowest states are too close to rank with confidence. The values are for one of them. Spins are opposed in 2/3 of the Yb–Yb pairs at 4.90 Å and in none at 5.04 Å. The spins form alternating (100) layers, 4.2 Å apart.", "This is the lowest state found from seven collinear starts. The list's distances and energies, per Yb, are from rougher runs with fewer k-points, on the structure relaxed from parallel spins. With the full k-points, and relaxed only where that promised a gain, this state lies 0.7 meV per Yb below parallel spins. Relaxing this order promised next to no gain, so its structure is the one to which the parallel start relaxed. The list leaves out the state without moments, which lies at +4.0.", "r²SCAN puts ytterbium's filled 4f states too high, which often closes a gap. In that functional the crystal's electrons nearly fill whole bands, so the real one may well be a semiconductor.", "Spin–orbit coupling takes the ground state's density of states at the Fermi level from 0.33 to 0.47 per eV per atom.", "Its moment on Yb probably comes from its 4f states lying too high, since divalent Yb has none."]}}